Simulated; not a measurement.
{"formula": "Sr2Cr2O7", "space_group": "P-1", "property": "orbital make-up of the electronic states", "method": {"name": "r²SCAN+U (U = 1 eV on Cr), with Löwdin's projections of the states", "program": "our DFT code", "known_error": "In our tests on eleven compounds of Cr to Ni, VASP's U, which acts on other orbitals than our DFT code's, gave the d states 1 to 9 points more of the valence edge, in one made the lowest empty state another band's, and moved the d states' centre up by up to 0.4 eV and the anion's p down by up to 0.6 in the five where those were compared, while another choice of orbitals often changes a share by 10 to 60% of itself."}, "notes": ["Our DFT code projects the states on free atoms' orbitals, made orthogonal by Löwdin's method, and our own script averages over energy, so counts and shares are approximate.", "A shell's centre is the mean energy of the middle 80% of its filled states, over all its element's atoms, and its marks are the means around their 10% and 90% points. Its count includes its share of the bonds, so a formally empty shell has one too.", "What a shell has below the lowest energy that is counted, as in the 2s bands of N, O and F, is left out, so its count can be short.", "Energies are from the valence-band top, and states are counted down to −12 eV. A shell may have gaps between its marks, so its centre is a mean and needn't be a level. Weight in a distant band can pull a mark far out, and the centre too.", "The U lowers the filled states of the shell that it acts on and raises the empty ones, so these figures depend on its size.", "The shares of the highest filled and the lowest empty state are means over any states that are degenerate with them. Those within 0.3 eV can differ, since a flatter band nearby can outweigh that state.", "The rest of the states lies in shells that aren't named, such as most elements' outer s, or in no orbital, as between the atoms. Most metals' empty p shells aren't projected on, so their neighbours' counts and shares take in part of that weight.", "The empty d shell of Sr is projected on for the shares, and not for the counts.", "The d shell of Sr is wide enough to take in part of the neighbours' states, so its weight in the filled states can be too high.", "The remaining notes are on the crystal's structure and ground state.", "r²SCAN+U can choose the wrong magnetic order, or give one to a crystal that really has none."], "caution": "The crystal's structure or ground state is in some doubt; see the notes after the results.", "structure": {"cell": {"a": 7.035, "b": 7.061, "c": 12.889, "alpha": 81.27, "beta": 86.05, "gamma": 89.52}, "sites": [["Sr", "2i", 0.0764, 0.3531, 0.1581], ["Sr", "2i", 0.2256, 0.7539, 0.342], ["Sr", "2i", 0.3408, 0.2731, 0.858], ["Sr", "2i", 0.3625, 0.8818, 0.6376], ["Cr", "2i", 0.1497, 0.8209, 0.0828], ["Cr", "2i", 0.17, 0.2057, 0.4093], ["Cr", "2i", 0.233, 0.402, 0.6079], ["Cr", "2i", 0.4393, 0.7903, 0.8892], ["O", "2i", 0.0124, 0.3195, 0.9561], ["O", "2i", -0.0003, 0.8745, 0.656], ["O", "2i", 0.0636, 0.9781, 0.1547], ["O", "2i", 0.0783, 0.4195, 0.7137], ["O", "2i", 0.0861, 0.2851, 0.5298], ["O", "2i", 0.297, 0.6562, 0.829], ["O", "2i", 0.2979, 0.9275, 0.9713], ["O", "2i", 0.2963, 0.6116, 0.5409], ["O", "2i", 0.305, 0.3712, 0.3377], ["O", "2i", 0.2976, 0.6724, 0.1571], ["O", "2i", 0.3133, 0.015, 0.4474], ["O", "2i", 0.3836, 0.3155, 0.0475], ["O", "2i", 0.4048, 0.2545, 0.6544], ["O", "2i", 0.5221, 0.9681, 0.7945]], "relaxed_in": "r²SCAN+U (U = 1 eV on Cr)", "starting_structure": "a calculated one from the Materials Project"}, "values": {"filled_shells": {"Cr 3d": {"electrons_per_atom": 3.9, "centre_eV": -4.86, "lower_mark_eV": -6.1, "upper_mark_eV": -1.2}, "O 2p": {"electrons_per_atom": 4.9, "centre_eV": -3.95, "lower_mark_eV": -5.7, "upper_mark_eV": -2.4}}, "shares_within_0.3_eV_of_the_valence_band_top_percent": {"Cr 3d": 49, "O 2p": 45, "Sr 4d": 2, "the rest": 4}, "shares_within_0.3_eV_of_the_conduction_band_bottom_percent": {"Cr 3d": 58, "O 2p": 35, "Sr 4d": 2, "the rest": 4}, "shares_of_the_highest_filled_state_percent": {"O 2p": 47, "Cr 3d": 47, "Sr 4d": 2, "the rest": 4}, "shares_of_the_lowest_empty_state_percent": {"Cr 3d": 59, "O 2p": 33, "Sr 4d": 2, "the rest": 6}, "other_spins_edge_below_the_valence_band_top_eV": 2.09, "other_spins_edge_above_the_conduction_band_bottom_eV": 0.83, "top_and_bottom_have_opposite_spins": false}, "ground_state": {"method": "r²SCAN+U", "program": "our DFT code", "energy_above_hull_meV_per_atom": 70, "magnetic_order": "ferromagnetic", "kind_of_order_is_decided_in_this_method": false}, "notes_on_the_results": {"notes": ["The remaining notes are on the crystal's structure and ground state.", "The magnetic order is undecided, since the lowest states are too close to rank with confidence.", "The gap depends on the order: in r²SCAN+U and on the same k-points, another state, with opposed spins and no net moment, has a gap that is 0.10 eV wider.", "The electrons with a U may settle in several states, and this is the lowest that a search found in this cell.", "In our tests on oxides of tetravalent or pentavalent Cr, so narrow a gap in r²SCAN with a U was typically a quarter of HSE06's. So it may be several times too narrow, though the only one that we could set against measurement was too wide."]}, "run_times": {"this_property": ["Our DFT code, r²SCAN+U single point with density of states, 2 runs (44 atoms, 60 k-points, 320-point k-mesh for the density of states, spin-polarised): 6.4 to 16 min each on 16 vCPUs.", "Of these, the runs added for the analysis of the shells (methods run: r²SCAN+U) used 4.3 vCPU-hours.", "Of these, the runs added for the analysis of the band edges (methods run: r²SCAN+U) used 1.7 vCPU-hours.", "A calculation may also rest on runs that weren't added for it."]}}